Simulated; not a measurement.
{"formula": "Ba2Zr2Si3O12", "space_group": "P2_13", "property": "relaxed structure and formation energy", "method": {"name": "r²SCAN", "program": "dft", "known_error": "On oxides and halides in our tests, it missed measured formation enthalpies by 0.07 eV per atom and volumes by 1% on average. Its competing phases and elements may have used any of our builds. Put on one zero, their energies agreed within 0.13 meV per atom in nine of ten, but about one magnetic run in fifty ended in another state."}, "notes": ["A learned potential took the relaxation's first steps, and DFT finished it. No distortion of lower symmetry was looked for, except any that an order of spins or orbitals brings, so the crystal may be unstable against one.", "The hull is built from a list of measured and predicted phases of these elements, in the same method. Most of those were relaxed by a learned potential and then loosely by DFT, which in a few left the potential's cell as it was.", "In our tests the cohesive energies of 22 transition metals missed by 0.4 eV per atom on average, and a compound carries its elements' errors in proportion.", "A label such as Ba1 counts that element's sites, in the structure's order.", "The formation energy is relative to bcc Ba, ω-Zr (lower in r²SCAN than its usual form), diamond Si and O₂ molecules.", "Our list of phases has no other structure of this formula, so none was compared.", "The relaxed crystal is itself among the listed phases, one from the Materials Project.", "The gap in r²SCAN is typically 20 to 30% too narrow, by our tests."], "structure": {"cell": {"a": 10.332}, "sites": [["Ba", "4a", 0.0508, 0.0508, 0.0508], ["Ba", "4a", 0.8206, 0.8206, 0.8206], ["Zr", "4a", 0.3353, 0.3353, 0.3353], ["Zr", "4a", 0.6045, 0.6045, 0.6045], ["Si", "12b", 0.0234, 0.211, 0.378], ["O", "12b", 0.0148, 0.5488, 0.7661], ["O", "12b", 0.0157, 0.0639, 0.3211], ["O", "12b", 0.0535, 0.807, 0.2214], ["O", "12b", 0.0952, 0.8283, 0.7492]], "relaxed_in": "r²SCAN", "before_relaxation": {"source": "a calculated one from the Materials Project", "space_group": "P2_13", "cell": {"a": 10.465}, "sites": [["Ba", "4a", 0.052, 0.052, 0.052], ["Ba", "4a", 0.8156, 0.8156, 0.8156], ["Zr", "4a", 0.3349, 0.3349, 0.3349], ["Zr", "4a", 0.6007, 0.6007, 0.6007], ["Si", "12b", 0.0199, 0.214, 0.376], ["O", "12b", 0.0064, 0.563, 0.7648], ["O", "12b", 0.0128, 0.0667, 0.3213], ["O", "12b", 0.0511, 0.8083, 0.2284], ["O", "12b", 0.093, 0.834, 0.7566]]}}, "values": {"formation_energy_eV_per_atom": -3.357, "energy_above_hull_meV_per_atom": 23, "cohesive_energy_eV_per_atom": 6.7, "band_gap_eV": 5.08, "gap_is_direct": false, "least_direct_gap_eV": 5.09, "density_g_per_cm3": 4.42, "volume_Å3_per_atom": 14.51, "magnetic_order": "none", "dimensions_of_bonding": 3, "is_polar": false, "nearest_neighbours_Å": {"Si–O": 1.61, "Zr–O": 2.04, "Ba–O": 2.82}, "neighbours": {"Ba1": "9 O (3 at 2.82, 3 at 3.07 and 3 at 3.34 Å) [3 more O at 3.70 Å]", "Ba2": "15 O (9 at 2.93 to 3.09 and 6 at 3.50 to 3.67 Å) and 6 Si (3 at 3.62 and 3 at 3.69 Å)", "Zr1": "6 O (3 at 2.04 and 3 at 2.08 Å) [ZrO₆ octahedron, angles 81 to 95°]", "Zr2": "6 O (3 at 2.08 and 3 at 2.11 Å) [ZrO₆ octahedron, angles 86 to 96°]", "Si": "4 O (1 at 1.61, 1 at 1.62 and 2 at 1.63 Å) [SiO₄ tetrahedron, angles 104 to 115°]", "O1": "1 Si at 1.62 Å, 1 Zr at 2.08 Å (Si–O–Zr 150°) and 3 Ba (1 at 3.04, 1 at 3.34 and 1 at 3.50 Å)", "O2": "1 Si at 1.63 Å, 1 Zr at 2.11 Å (Si–O–Zr 128°) and 2 Ba at 2.82 and 3.67 Å", "O3": "1 Si at 1.63 Å, 1 Zr at 2.08 Å (Si–O–Zr 159°) and 2 Ba at 3.07 and 3.09 Å", "O4": "1 Si at 1.61 Å, 1 Zr at 2.04 Å (Si–O–Zr 147°) and 1 Ba at 2.93 Å"}, "shortest_distances_of_other_pairs_Å": {"Zr–Si": 3.37, "Ba–Zr": 3.87}, "lowest_mixture_of_other_formulas": [{"formula": "BaZrSi2O7", "space_group": "P2_1/c", "share_of_atoms": 0.579, "formation_energy_eV_per_atom": -3.344, "structure_is_by_analogy": true}, {"formula": "BaSiO3", "space_group": "C2/c", "share_of_atoms": 0.263, "formation_energy_eV_per_atom": -3.243, "structure_is_from": "the Materials Project"}, {"formula": "ZrO2", "space_group": "P2_1/c", "share_of_atoms": 0.158, "formation_energy_eV_per_atom": -3.742, "structure_is_from": "the Materials Project"}], "energy_above_that_mixture_meV_per_atom": 23}, "notes_on_the_results": {"notes": ["Through its 9 O, Ba1 shares faces with 4 Ba, edges with 3 Zr and 3 Si, and corners with 3 Zr and 3 Si. Through its 15 O, Ba2 shares faces with 4 Ba, 4 Zr and 3 Si, edges with 3 Si, and corners with 6 Ba and 3 Zr. Through its 6 O, Zr1 shares faces with 3 Ba, and corners with 3 Ba and 6 Si. Through its 6 O, Zr2 shares a face with 1 Ba, edges with 3 Ba, and corners with 3 Ba and 6 Si. Through its 4 O, Si shares a face with 1 Ba, edges with 2 Ba, and corners with 1 Ba and 4 Zr.", "No moments survive from a start with parallel spins.", "The band gap is indirect, from a point near k = (0.17, 0, 0) to Γ. At their nearest, the two edges' k-points lie 0.10 Å⁻¹ apart. The least direct gap lies at Γ. Here k is in the reciprocal axes of the conventional cell."]}, "run_times": {"relaxation_and_ground_state": ["The learned potential PET-MAD, first guess at the structure, which DFT may not use (76 atoms): 26 s on 4 vCPUs (AMD EPYC).", "r²SCAN single point (76 atoms, 3×3×3 k-mesh, spin-polarised): 72 s on 4 vCPUs (Intel Xeon 6975P-C).", "r²SCAN single point (76 atoms, 54 k-points): 22 s on 16 vCPUs (AMD EPYC).", "r²SCAN relaxation (76 atoms, 3×3×3 k-mesh, 8 steps): 3.0 min on 4 vCPUs (Intel Xeon Platinum 8124M).", "r²SCAN single point with band energies (76 atoms, 3×3×3 k-mesh, bands at 19 k-points): 99 s on 4 vCPUs (AMD EPYC 9R45).", "r²SCAN single point with band energies (76 atoms, 3×3×3 k-mesh, bands at 9 k-points): 34 s on 16 vCPUs (AMD EPYC).", "r²SCAN single point with band energies (76 atoms, 3×3×3 k-mesh, bands at 7 k-points): 4 s on one H100 GPU.", "Together these used 40 vCPU-minutes and 4 s of an H100."]}}